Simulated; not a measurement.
{"formula": "Ag2Au2Zn7", "space_group": "Imm2", "property": "Mössbauer parameters", "of": {"nucleus": "197Au"}, "method": {"name": "r²SCAN", "program": "dft", "known_error": "Those of linear gold(I) were 11 to 38% too small, and those of square-planar gold(III) up to 1.9 mm/s off, most of all where the measured one is near zero."}, "notes": ["Spin–orbit coupling is left out, which can move the gradients at and beside Au. In our tests it moved some heavy elements' by next to nothing, and Bi's in Bi₂Se₃ by over half.", "The line was fitted to shifts from −1.47 to +2.45 mm/s, so one outside that range may be further off."], "caution": "The crystal's structure or ground state is in some doubt; see the notes after the results.", "values": {"sites": {"Au": {"isomer_shift_mm_per_s": null, "quadrupole_splitting_mm_per_s": 1.1, "Vzz_1e21_V_per_m2": 10.2, "asymmetry": 0.36, "Vzz_axis": "towards a neighbouring Zn"}}}, "structure": {"cell": {"a": 4.379, "b": 10.758, "c": 7.312}, "sites": [["Ag", "2a", 0, 0, 0], ["Ag", "2b", 0, 0.5, 0.2526], ["Au", "4d", 0, 0.2264, 0.2685], ["Zn", "2a", 0, 0, 0.375], ["Zn", "4d", 0, 0.1364, 0.6756], ["Zn", "4d", 0, 0.3704, 0.5839], ["Zn", "4d", 0, 0.3447, 0.9509]], "relaxed_in": "r²SCAN", "starting_structure": "a calculated one from the Alexandria database"}, "ground_state": {"method": "r²SCAN", "program": "dft", "energy_above_hull_meV_per_atom": 31, "magnetic_order": "none"}, "notes_on_the_results": {"notes": ["The parameters are for atoms at rest. Velocities are for the γ ray of 77.3 keV. The splitting has the sign of eQVzz, for the ground level's tabulated quadrupole moment Q of +547 mb (Stone, IAEA, INDC(NDS)-0833, 2021).", "At Au the isomer shift comes out as +2.77 mm/s.", "At Au, a coarser mesh of k-points changes the quadrupole splitting by 0.10 mm/s.", "By Löwdin's projections in the DFT code, Au's d orbitals hold 9.77 electrons, and dxy + dx²−y² − (dxz + dyz)/2 − dz² is −0.03, with z along the axis of Vzz. These counts move charge from anions to cations, so they compare only between sites with like neighbours, and to about 0.03 electron. A positive imbalance makes Vzz more positive, but uneven p orbitals, which aren't counted, often outweigh it.", "The isomer shift is against a source in Pt, from the density at the nucleus by a straight line that is fitted to the measured shifts of 12 sites. It misses those by nearly a fifth of their range, so the shift isn't given as a value.", "The remaining notes are on the crystal's structure and ground state.", "The crystal's relaxation moved far from the starting structure."]}, "run_times": {"this_property": ["r²SCAN single point with electric field gradients (11 atoms, 1,080 k-points): 2.5 min on 4 vCPUs (Intel Xeon).", "r²SCAN single point with electric field gradients on a coarser k-mesh as a check (11 atoms, 540 k-points): 76 s on 4 vCPUs (Intel Xeon).", "r²SCAN single point (11 atoms, 540 k-points): 2.1 min on 4 vCPUs (Intel Xeon).", "Together these used 24 vCPU-minutes."]}}